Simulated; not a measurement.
{"formula": "Ba2InSi", "space_group": "Amm2", "property": "electric field gradients and quadrupole couplings", "method": {"name": "r²SCAN", "program": "dft", "known_error": "In our tests on 74 crystals, 83 quadrupole couplings of various elements lay typically 10% from the measured ones, and within 25% four times in five, though small ones can be far off."}, "notes": ["The gradients are for atoms at rest. Vzz is the tensor's principal value of largest size. A coupling is the size of eQVzz/h, for the isotope's tabulated quadrupole moment Q (Stone, IAEA, INDC(NDS)-0833, 2021). A site's number counts its element's sites in the structure's order.", "Spin–orbit coupling is left out, which can move the gradients at and beside In. In our tests it moved some heavy elements' by next to nothing, and Bi's in Bi₂Se₃ by over half."], "caution": "Some of these results are doubtful; see the notes after them.", "structure": {"cell": {"a": 7.649, "b": 5.102, "c": 15.13}, "sites": [["Ba", "2a", 0, 0, 0], ["Ba", "2a", 0, 0, 0.2624], ["Ba", "2b", 0.5, 0, 0.1151], ["Ba", "2b", 0.5, 0, 0.8226], ["In", "4c", 0.3116, 0, 0.4659], ["Si", "4c", 0.162, 0, 0.634]], "relaxed_in": "r²SCAN", "starting_structure": "a calculated one from the Alexandria database"}, "values": {"sites": {"Ba1": {"Vzz_1e21_V_per_m2": 10.6, "asymmetry": 0.46, "isotope": "137Ba", "quadrupole_coupling_size_MHz": 60.8, "highest_NQR_line_MHz": 31.4}, "Ba2": {"Vzz_1e21_V_per_m2": 3.05, "asymmetry": 0.11, "isotope": "137Ba", "quadrupole_coupling_size_MHz": 17.4, "highest_NQR_line_MHz": 8.71}, "Ba3": {"Vzz_1e21_V_per_m2": 13.3, "asymmetry": 0.3, "isotope": "137Ba", "quadrupole_coupling_size_MHz": 76.2, "highest_NQR_line_MHz": 38.6}, "Ba4": {"Vzz_1e21_V_per_m2": 5.27, "asymmetry": 0.08, "isotope": "137Ba", "quadrupole_coupling_size_MHz": 30.1, "highest_NQR_line_MHz": 15.1}, "In": {"Vzz_1e21_V_per_m2": -6.75, "asymmetry": 0.94, "Vzz_axis": "at 83° to its shortest bond (to Si)", "isotope": "115In", "quadrupole_coupling_size_MHz": 126, "highest_NQR_line_MHz": 19.4}, "Si": {"Vzz_1e21_V_per_m2": -2.17, "asymmetry": 0.89}}}, "ground_state": {"method": "r²SCAN", "program": "dft", "energy_above_hull_meV_per_atom": 59, "magnetic_order": "none"}, "notes_on_the_results": {"notes": ["By Löwdin's projections, In's p orbital along the axis of Vzz holds 0.83 electrons, and the two across it 0.71 each on average. These counts move charge from anions to cations, so they compare only between sites with like neighbours, and to about 0.03 electron. In our tests an imbalance of under 0.2 electron followed the gradient poorly.", "At Ba1, Ba2, Ba3, Ba4 and Si, a coarser mesh of k-points may change the gradient by up to a quarter, or by 0.04 × 10²¹ V/m² where it is small.", "Where the asymmetry is near 1, Vzz's sign and axis say little."]}, "run_times": {"this_property": ["r²SCAN single point with electric field gradients, 2 runs (8 atoms): 10 s (648 k-points) and 34 s (1,344 k-points) on 16 vCPUs.", "r²SCAN single point (8 atoms, 320 k-points): 61 s on 4 vCPUs (Intel Xeon).", "Together these used 16 vCPU-minutes."]}}